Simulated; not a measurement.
{"formula": "Cs2MnZr3O8", "space_group": "R3m", "property": "magnetic ground state among collinear orders", "method": {"name": "r²SCAN+U (U = 1.7 eV on Mn)", "program": "dft", "known_error": "On oxides and halides with a U in our tests, it told rightly whether a magnet has a net moment or is an antiferromagnet in 158 of 184, missed measured ordered moments by 0.3 μB on average, and gave an order to 10 of 11 that really have none. Its competing phases and elements may have used any of our builds. Put on one zero, their energies agreed within 0.13 meV per atom in nine of ten, but about one magnetic run in fifty ended in another state."}, "notes": ["The moments are spins alone, and a site's is that within a sphere whose radius is about 0.4 of its atom's shortest bond.", "A label such as O3 counts that element's sites, in the structure's order.", "In our tests on oxides of divalent Mn or Ni, the gap in r²SCAN with a U was mostly too narrow, by up to 1.8 eV.", "The nearest spins form triangles, whose three spins can't all be opposed. So a non-collinear order, which this search leaves out, may be lower."], "caution": "Some of these results are doubtful; see the notes after them.", "structure": {"cell": {"a": 6.497, "c": 21.546}, "sites": [["Cs", "3a", 0, 0, 0], ["Cs", "3a", 0, 0, 0.3542], ["Mn", "3a", 0, 0, 0.5185], ["Zr", "9b", 0.1665, 0.8335, 0.8351], ["O", "3a", 0, 0, 0.2177], ["O", "3a", 0, 0, 0.7867], ["O", "9b", 0.1586, 0.8414, 0.1219], ["O", "9b", 0.1779, 0.8221, 0.5521]], "relaxed_in": "r²SCAN+U (U = 1.7 eV on Mn)", "starting_structure": "a calculated one from the Alexandria database"}, "values": {"magnetic_order": "antiferromagnetic", "kind_of_order_is_decided_in_this_method": true, "net_moment_μB_per_formula_unit": 0.0, "site_moments_μB": {"Mn": [4.19, -4.19], "O3": [0.03, -0.03], "O4": [0.03, -0.03]}, "list_of_orders": [{"order": "the ground state's order (spins opposed in 2/3 of the Mn–Mn pairs at 6.50 Å and 1/3 at 8.10 Å)", "energy_meV_per_magnetic_atom": -1.0}, {"order": "spins opposed in 2/3 of the Mn–Mn pairs at 6.50 Å and 2/3 at 8.10 Å", "energy_meV_per_magnetic_atom": -0.9}, {"order": "spins opposed in none of the Mn–Mn pairs at 6.50 Å and all at 8.10 Å", "energy_meV_per_magnetic_atom": -0.1}, {"order": "parallel spins", "energy_meV_per_magnetic_atom": 0}]}, "ground_state": {"method": "r²SCAN+U", "program": "dft", "energy_above_hull_meV_per_atom": 42}, "notes_on_the_results": {"notes": ["By their coarse meshes of k-points, the list's energies can be several meV off.", "Spins are opposed in 2/3 of the Mn–Mn pairs at 6.50 Å and in 1/3 at 8.10 Å. The spins form alternating (101) layers, 5.4 Å apart. With its spins parallel, the net moment is 5.00 μB per formula unit, which counts the spin outside the spheres too.", "This is the lowest state found from four collinear starts. The list's distances and energies, per Mn, are from rougher runs with fewer k-points, on the structure relaxed from parallel spins. With the full k-points, and relaxed only where that promised a gain, this state lies 0.9 meV per Mn below parallel spins. Relaxing this order promised next to no gain, so its structure is the one to which the parallel start relaxed."]}}